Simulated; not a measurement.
{"formula": "TeSeBr", "space_group": "Cmcm", "property": "electric field gradients and quadrupole couplings", "method": {"name": "r²SCAN+rVV10", "program": "dft", "known_error": "In our tests on 74 crystals, 83 quadrupole couplings of various elements lay typically 10% from the measured ones, and within 25% four times in five, though small ones can be far off."}, "notes": ["The gradients are for atoms at rest. Vzz is the tensor's principal value of largest size. A coupling is the size of eQVzz/h, for the isotope's tabulated quadrupole moment Q (Stone, IAEA, INDC(NDS)-0833, 2021).", "Spin–orbit coupling is left out, which can move the gradients at and beside Te. In our tests it moved some heavy elements' by next to nothing, and Bi's in Bi₂Se₃ by over half."], "caution": "Some of these results are doubtful; see the notes after them.", "structure": {"cell": {"a": 3.844, "b": 14.682, "c": 6.594}, "sites": [["Te", "4c", 0, 0.1897, 0.25], ["Se", "4c", 0, 0.8165, 0.25], ["Br", "4c", 0, 0.5459, 0.25]], "relaxed_in": "r²SCAN+rVV10", "starting_structure": "a calculated one from the Alexandria database"}, "values": {"sites": {"Te": {"Vzz_1e21_V_per_m2": -69.7, "asymmetry": 0.01}, "Se": {"Vzz_1e21_V_per_m2": -7.11, "asymmetry": 0.95}, "Br": {"Vzz_1e21_V_per_m2": -28.1, "asymmetry": 0.44, "Vzz_axis": "along c", "isotope": "79Br", "quadrupole_coupling_size_MHz": 210, "highest_NQR_line_MHz": 108}}}, "ground_state": {"method": "r²SCAN+rVV10", "program": "dft", "energy_above_hull_meV_per_atom": 53, "magnetic_order": "none"}, "notes_on_the_results": {"notes": ["By Löwdin's projections, Br's p orbital along the axis of Vzz holds 1.95 electrons, and the two across it 1.69 each on average. These counts move charge from anions to cations, so they compare only between sites with like neighbours, and to about 0.03 electron. In our tests such counts followed large changes of a gradient, but not always those of about 10%.", "At Te and Se, a coarser mesh of k-points may change the gradient by up to a quarter, or by 0.04 × 10²¹ V/m² where it is small.", "Where the asymmetry is near 1, Vzz's sign and axis say little.", "The remaining notes are on the crystal's structure and ground state.", "The crystal's relaxation moved far from the starting structure.", "Another structure of this formula, one from Alexandria in space group P-1, lies 30 meV per atom below the crystal."]}, "run_times": {"this_property": ["r²SCAN+rVV10 single point with electric field gradients, 2 runs (6 atoms): 12 s (1,080 k-points) and 20 s (2,058 k-points) on 16 vCPUs (Intel Xeon).", "r²SCAN+rVV10 single point (6 atoms, 480 k-points): 34 s on 4 vCPUs (Intel Xeon).", "Together these used 11 vCPU-minutes."]}}